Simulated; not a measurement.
{"title": "GeH₂(g) → GeH₂*, at the two atoms of the upper terrace's last dimer (bare Si and bare Si) on otherwise H-covered Si(001)-2×1 with rebonded SB steps", "sort": "addition to dangling bonds", "process": "epitaxy on Si from the vapour, or its doping, pretreatment or contamination", "equation": "GeH₂(g) → GeH₂*", "surface": "H-covered Si(001)-2×1 with rebonded SB steps: a strip of the top layer, three dimers long, that repeats every eight surface spacings. The steps cross its dimer rows, and the lower terrace's first atoms are bonded to their edges. Each dangling bond bears H, except at the reacting site. The site is the two atoms of the upper terrace's last dimer (Si and Si), which are bare. What it costs to uncover a site isn't counted. In the equation, * marks a group on the surface.", "molecules": ["germylene"], "series": [{"series": "addition to dangling bonds, as the reaction changes (crystal: Si; face: (001)-2×1 with rebonded SB steps; cover of the other sites: H; at the two atoms of the upper terrace's last dimer (bare Si and bare Si))", "what_changes": "the reaction", "here": "GeH₂(g) → GeH₂*"}, {"series": "addition to dangling bonds, as the site changes (reaction: GeH₂(g) → GeH₂*; crystal: Si; face: (001)-2×1 with rebonded SB steps; cover of the other sites: H)", "what_changes": "the site", "here": "at the two atoms of the upper terrace's last dimer (bare Si and bare Si)"}, {"series": "addition to dangling bonds, as the cover of the other sites changes (reaction: GeH₂(g) → GeH₂*; crystal: Si; face: (001)-2×1 with rebonded SB steps; at the two atoms of the upper terrace's last dimer (bare Si and bare Si))", "what_changes": "the cover of the other sites", "here": "H"}], "method": {"slab": "The slab has 7 atomic layers, and was built at the bulk's r²SCAN+rVV10 lattice constants. Its lowest two layers are held, as is the underside's ending of H. The top's reconstruction and cover were chosen, and weren't tested against others. For this record DFT relaxed all but the 128 held atoms of the slab's 294 (Si₂₀₄H₉₀), in a periodic cell of 15.37 by 30.75 Å at 90° (4.73 nm²) that is 25 Å high.", "dft": "Plane-wave PAW DFT in our DFT code, with a cutoff of 510 eV (around which the plane waves fade out), the single k-point (0.25, 0.25), Gaussian smearing of 0.02 eV and a dipole correction. Each gas is one molecule in a box, at the same cutoff. Structures were converged on r²SCAN+rVV10's own forces, to 0.03 eV/Å unless a doubt says otherwise, by our optimiser, in which a learned potential only chooses the next point. Each energy is then a single point with a search for lower electronic states, magnetic ones included. The values in HSE06-D3(BJ), rev-vdW-DF2 and RPBE are such single points on r²SCAN+rVV10's structures, and not those methods' own minima or saddles. RPBE has no dispersion term, so can put a state that dispersion binds, as it does a large adsorbed molecule, far too high.", "search": "Paths were searched with the potential PET-MAD (PET-MAD-S 1.6, learned from r²SCAN without spin), with D3(BJ) added. From 1 choice of reacting atoms it relaxed 80 poses with the bonds half made, tried to climb from 6 of them to saddles, and drove the bonds from 10 other starts, and found 10 paths, repeats included. One of the lowest paths was then tried in DFT. A lower path, or another reaction altogether, may exist. Any barrier between the gas and the path's start wasn't searched for in DFT.", "clusters": "A value “on a cluster” is the slab's in HSE06-D3(BJ), plus the named method's less HSE06-D3(BJ)'s on H14GeSi9, which is cut from each structure around the reacting atoms, with H on its 12 cut bonds. A gas is its own cluster. Those runs are our DFT code's, all-electron and scalar-relativistic, with the functionals in x2c-TZVPPall with added diffuse functions, and with no counterpoise correction. CCSD(T) is on restricted Hartree–Fock orbitals, with a frozen core and frozen natural orbitals, in x2c-TZVPPall, and MP2 adds the step to x2c-QZVPPall with diffuse functions, without extrapolating. Whatever the cluster leaves out, such as most of a molecule's binding by dispersion, stays the hybrid's. As a test of the cut, the change from r²SCAN+rVV10 to HSE06-D3(BJ) in the reaction energy differs by 0.02 eV between cluster and slab, or 1% of that value.", "zero_point_terms": "They are harmonic, from the vibrations of 9 atoms at and around the reacting bonds, with all the others held. Each is for r²SCAN+rVV10's own states, and needn't suit a method whose value is between others."}, "known_errors": ["This sort of step missed our check against measurements. Against the measured activation energy of acetylene's sticking on Si(001), with zero-point terms added and the lowest of our mechanisms, r²SCAN+rVV10 was 0.50 eV too low (311% of its size). On the same structures the error was 0.48 eV (302%) in HSE06-D3(BJ), 0.41 eV (255%) in rev-vdW-DF2, 0.01 eV (6%) in RPBE. An apparent activation energy of sticking is only a rough measure of the saddle's energy from the gas.", "In 94 random steps of this kind, a second search with two to four times the tries found a path more than 0.1 eV lower, or one with no barrier, in 6, where barriers averaged 1.0 eV. Six slower ones hadn't ended, and neither search can find a mechanism that wasn't among its routes.", "On our structures, mostly of non-metals, VASP's single points repeated 133 of r²SCAN+rVV10's barriers to 0.008 eV on average (1% of their mean size), and 159 reaction energies to 0.012 eV (1%). A finer k-mesh moved such values by under 0.01 eV on average (under 1%), and by 0.17 eV at most.", "Energies are electronic ones, extrapolated to no smearing, with no zero-point, thermal or entropy terms and no spin–orbit coupling. They hold for this slab and coverage, and the slab's size wasn't varied for this case."], "reacting_bonds": {"site_and_mechanism": "the Ge atom bridges the two sites", "bonds_to_form": ["Ge295–Si3", "Ge295–Si4"]}, "outcome": "No barrier was found along this path. DFT followed it downhill to the reacted state. It starts 0.37 eV below the reactants apart, with the gas's nearest atom 3.9 Å from one of the surface's.", "values": [{"quantity": "barrier from the path's start to its end", "definition": "No saddle was found, in r²SCAN+rVV10. The other methods didn't test that.", "eV": {"r²SCAN+rVV10": 0.0}}, {"quantity": "reaction energy", "definition": "The energy of the path's end less that of the reactants apart. It's negative where the step releases energy. The product is the minimum in which this path ends, and may not be the lowest.", "eV": {"r²SCAN+rVV10": -3.22, "CCSD(T) on a cluster": -2.92, "HSE06-D3(BJ)": -3.16, "rev-vdW-DF2": -2.8, "RPBE": -2.51, "ωB97M-V on a cluster": -2.94}, "agreement": "The slab's 3 methods with dispersion agree on the sign, and span 0.42 eV, or 13% of r²SCAN+rVV10's value. RPBE, without dispersion, has the same sign as r²SCAN+rVV10.", "zero_point_term_to_add_eV": {"r²SCAN+rVV10": 0.14}}], "states": {"about": "All of these are r²SCAN+rVV10's, unless a key names another method. An atom's number is its place in the cell, and a bonded neighbour is any atom within about 1.3 times the sum of the covalent radii, which at a saddle can be a mere contact. Energies count from the surface before the step, with any arriving gas far away. Stiff vibrations are the harmonic ones above 1300 cm⁻¹, of the atoms around the reacting bonds alone. Bader's charges are left out where their basins were doubtful, and on a slab with covalent bonds between like atoms, where their signs can mislead. Löwdin's are on another scale, and are too positive by the electrons that their orbitals miss, as their mean shows. Atoms' moments are Hirshfeld's. A slab's gap and edges are those of the whole thin slab at its k-points, surface states and underside included, so they aren't the material's own. Those points omit Γ, so they can overstate even the slab's gap, and serve only to compare states. Where a molecule has no bound empty level, its LUMO is a state of its box. The dipole is the whole cell's, and is positive where its positive end is on top.", "in_order": [{"state": "the surface before the step", "is": "a minimum", "bonded_neighbours_Å": {"Si3": "Si4 2.25, Si27 2.40, Si31 2.41", "Si4": "Si3 2.25, Si32 2.42, Si28 2.43"}, "loewdin_charges_e": {"Si3": 0.1, "Si4": -0.06, "mean of all atoms": 0.04}, "moments_muB": {"cell": 0.0, "Si4": -0.17, "Si3": 0.15}, "gap_eV": {"r²SCAN+rVV10": 0.88, "HSE06-D3(BJ)": 1.2}, "band_edges_from_the_vacuum_eV": {"r²SCAN+rVV10": {"highest_filled": -4.82, "lowest_empty": -3.94}, "HSE06-D3(BJ)": {"highest_filled": -4.94, "lowest_empty": -3.75}}, "dipole_e_Å": 0.43}, {"state": "the arriving gas", "is": "a molecule of GeH₂", "stiff_vibrations_per_cm": [1905, 1916], "bonded_neighbours_Å": {"Ge295": "H296 1.59, H297 1.59"}, "loewdin_charges_e": {"Ge295": 0.25, "mean of all atoms": 0.04}, "homo_lumo_gap_eV": {"r²SCAN+rVV10": 2.47, "HSE06-D3(BJ)": 3.18}}, {"state": "the path's start", "is": "no minimum, but the point from which DFT's free relaxation began, as the potential's search placed it", "energy_eV": -0.37, "lengths_Å": {"Ge295–Si3": 4.22, "Ge295–Si4": 3.93}}, {"state": "the path's end", "is": "a minimum", "energy_eV": -3.22, "lengths_Å": {"Ge295–Si3": 2.38, "Ge295–Si4": 2.38}, "stiff_vibrations_per_cm": [2096, 2129], "bonded_neighbours_Å": {"Si3": "Ge295 2.38, Si4 2.42, Si27 2.43, Si31 2.43", "Si4": "Ge295 2.38, Si3 2.42, Si32 2.43, Si28 2.43", "Ge295": "H296 1.52, H297 1.53, Si4 2.38, Si3 2.38"}, "loewdin_charges_e": {"Si3": 0.02, "Si4": 0.02, "Ge295": 0.18, "mean of all atoms": 0.04}, "gap_eV": {"r²SCAN+rVV10": 1.43, "HSE06-D3(BJ)": 1.86}, "dipole_e_Å": 0.53}]}, "structures": {"about": "Positions in Å of the reacting groups and the atoms that hold them, with the vacuum along +z. The slab is periodic in its plane, so two bonded atoms may be printed a cell apart. The minima and saddles are r²SCAN+rVV10's.", "the path's start": "Si3 8.64 15.06 14.53; Si4 10.87 15.08 15.07; Si27 7.72 13.06 13.60; Si28 11.47 13.15 13.64; Si31 7.79 17.24 13.82; Si32 11.41 17.16 13.86; Ge295 9.35 15.28 18.69; H296 10.44 14.36 19.37; H297 10.13 16.60 19.12", "the path's end": "Si3 8.40 15.09 14.79; Si4 10.82 15.09 14.79; Si27 7.74 13.09 13.56; Si28 11.48 13.09 13.56; Si31 7.80 17.23 13.81; Si32 11.43 17.23 13.80; Ge295 9.61 15.12 16.85; H296 9.62 13.89 17.74; H297 9.62 16.41 17.66"}, "run_times": ["relaxations with the learned potential PET-MAD and D3(BJ) (294 atoms): 118 s on 8 vCPUs (AMD EPYC).", "search for the step's paths with the learned potential PET-MAD and D3(BJ) (297 atoms): 1,815 s on 16 vCPUs (AMD EPYC).", "r²SCAN+rVV10 relaxation in our DFT code, with the learned potential PET-MAD choosing the steps, 2 runs (294 atoms): 231 to 277 s each on 16 vCPUs (AMD EPYC).", "a run of our DFT code that needed more memory, 7 runs (294 to 297 atoms): 130 to 803 s each on 16 vCPUs (AMD EPYC, Intel Xeon).", "r²SCAN+rVV10 single point in our DFT code, with a search for lower electronic states, 4 runs (294 to 297 atoms): 207 to 1,498 s each on 32 vCPUs (AMD EPYC, Intel Xeon).", "r²SCAN+rVV10 relaxation of a molecule in our DFT code, with the learned potential PET-MAD choosing the steps (3 atoms): 18 s on 8 vCPUs (AMD EPYC).", "r²SCAN+rVV10 single point of a molecule in our DFT code, with a search for lower electronic states (3 atoms): 21 s on 8 vCPUs (AMD EPYC).", "r²SCAN+rVV10 search for saddles and their ends in our DFT code, with the learned potential PET-MAD choosing the steps (297 atoms): 955 s on 16 vCPUs (AMD EPYC).", "rev-vdW-DF2 single point of a molecule in our DFT code, with a search for lower electronic states (3 atoms): 18 s on 8 vCPUs (AMD EPYC).", "RPBE single point of a molecule in our DFT code, with a search for lower electronic states (3 atoms): 14 s on 8 vCPUs (AMD EPYC).", "HSE06-D3(BJ) single point of a molecule in our DFT code, with a search for lower electronic states (3 atoms): 18 s on 8 vCPUs (AMD EPYC).", "rev-vdW-DF2 single point in our DFT code, with a search for lower electronic states, 2 runs (294 to 297 atoms): 308 to 354 s each on 32 vCPUs (AMD EPYC, Intel Xeon).", "RPBE single point in our DFT code, with a search for lower electronic states, 2 runs (294 to 297 atoms): 164 to 599 s each on 16 vCPUs (AMD EPYC, Intel Xeon).", "HSE06-D3(BJ) single point in our DFT code, with a search for lower electronic states, 2 runs (294 to 297 atoms): 51 to 80 s each on one H100.", "r²SCAN+rVV10 force constants by finite differences in our DFT code, 2 runs (294 to 297 atoms): 1,394 to 7,597 s each on 16 vCPUs (AMD EPYC, Intel Xeon).", "r²SCAN+rVV10 force constants by finite differences in our DFT code (3 atoms): 59 s on 8 vCPUs (Intel Xeon).", "single points of a molecule or a capped cluster in HSE06-D3(BJ), ωB97M-V, r²SCAN+rVV10, in a triple-zeta basis, in our DFT code, 3 runs (3 to 24 atoms): 6 to 91 s each on 8 vCPUs (AMD EPYC, Intel Xeon).", "CCSD(T) of a molecule or a capped cluster in a triple-zeta basis, with MP2 in a quadruple-zeta one, in our DFT code, 2 runs (21 to 24 atoms): 117 to 554 s each on 32 vCPUs (Intel Xeon).", "CCSD(T) of a molecule or a capped cluster in a triple-zeta basis, with MP2 in a quadruple-zeta one, in our DFT code (3 atoms): 8 s on 8 vCPUs (Intel Xeon)."]}